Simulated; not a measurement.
{"formula": "La2Zn", "space_group": "P4/mmm", "property": "relaxed structure and formation energy", "method": {"name": "r²SCAN", "program": "dft", "known_error": "On alloys and other crystals with few anions or none in our tests, it missed measured formation enthalpies by 0.05 eV per atom and volumes by 1.5% on average. Its competing phases and elements may have used any of our builds. Put on one zero, their energies agreed within 0.13 meV per atom in nine of ten, but about one magnetic run in fifty ended in another state."}, "notes": ["A learned potential took the relaxation's first steps, and DFT finished it. No distortion of lower symmetry was looked for, except any that an order of spins or orbitals brings, so the crystal may be unstable against one.", "The hull is built from a list of measured and predicted phases of these elements, in the same method. Most of those were relaxed by a learned potential and then loosely by DFT, which in a few left the potential's cell as it was.", "The states at the Fermi level are averaged over about 0.1 eV.", "A label such as La1 counts that element's sites, in the structure's order.", "The formation energy is relative to double hcp La and hcp Zn.", "r²SCAN can give a metal moments that are too large, or that the real one lacks, and can choose the wrong order."], "values": {"formation_energy_eV_per_atom": -0.232, "energy_above_hull_meV_per_atom": 10, "cohesive_energy_eV_per_atom": 3.34, "band_gap_eV": 0.0, "states_at_fermi_level_per_eV_per_atom": 0.93, "unenhanced_sommerfeld_coefficient_mJ_per_K2_per_mol_of_atoms": 2.2, "density_g_per_cm3": 6.24, "volume_Å3_per_atom": 30.46, "magnetic_order": "antiferromagnetic", "kind_of_order_is_decided_in_this_method": true, "net_moment_μB_per_formula_unit": 0.0, "dimensions_of_bonding": 3, "is_polar": false, "nearest_neighbours_Å": {"La–Zn": 3.22, "La–La": 3.65}, "neighbours": {"La1": "8 Zn at 3.28 Å and 6 La (2 at 3.65 and 4 at 3.80 Å)", "La2": "12 La (8 at 3.79 and 4 at 3.80 Å) [cuboctahedron]", "La3": "4 Zn at 3.22 Å and 9 La (1 at 3.65, 4 at 3.79 and 4 at 3.80 Å)", "Zn": "8 La (4 at 3.22 and 4 at 3.28 Å)"}, "shortest_distances_of_other_pairs_Å": {"Zn–Zn": 3.75}, "lowest_mixture_of_other_formulas": [{"formula": "La5Zn3", "space_group": "P4/mmm", "share_of_atoms": 0.889, "formation_energy_eV_per_atom": -0.261, "structure_is_from": "Alexandria"}, {"formula": "La", "share_of_atoms": 0.111}], "energy_above_that_mixture_meV_per_atom": 0}, "structure": {"cell": {"a": 3.801, "c": 12.651}, "sites": [["La", "1a", 0, 0, 0], ["La", "1d", 0.5, 0.5, 0.5], ["La", "2g", 0, 0, 0.2885], ["Zn", "2h", 0.5, 0.5, 0.148]], "relaxed_in": "r²SCAN", "before_relaxation": {"source": "a calculated one from the Alexandria database", "space_group": "P4/mmm", "cell": {"a": 3.77, "c": 12.71}, "sites": [["La", "1a", 0, 0, 0], ["La", "1d", 0.5, 0.5, 0.5], ["La", "2g", 0, 0, 0.2912], ["Zn", "2h", 0.5, 0.5, 0.148]]}}, "notes_on_the_results": {"notes": ["The crystal lies 10 meV per atom above another structure of this formula, one built by analogy with a form of La₂Mg, in space group I4/mmm. That structure has a formation energy of −0.242 eV per atom and 30.2 Å³ per atom, and is listed with 3 atoms in its primitive cell. On its own mesh of k-points, that structure's gap is zero in r²SCAN."]}, "run_times": {"relaxation_and_ground_state": ["The learned potential PET-MAD, first guess at the structure, which DFT may not use (6 atoms): 12 s on 4 vCPUs (AMD EPYC).", "r²SCAN single point, 13 runs: from 6 s (6 atoms, 243 k-points, light settings) to 34 s (6 atoms, 484 k-points, spin-polarised) on 4 vCPUs (AMD EPYC), summing to 4.1 min.", "r²SCAN single point, 3 runs (12 atoms, spin-polarised): from 12 s (128 k-points, light settings) to 23 s (242 k-points) on 16 vCPUs (AMD EPYC), summing to 49 s.", "r²SCAN relaxation, 2 runs (spin-polarised): 19 s (6 atoms, 196 k-points, 5 steps) and 24 s (12 atoms, 98 k-points, 4 steps) on 16 vCPUs (AMD EPYC).", "r²SCAN single point with band energies (12 atoms, 242 k-points, bands at 77 k-points, spin-polarised): 49 s on 16 vCPUs (AMD EPYC).", "Together these used 55 vCPU-minutes."]}}